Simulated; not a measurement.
{"film": "amorphous InGaZnO₄ of low density (5.53 g/cm³)", "defect": "one added H", "method": "Plane-wave PAW DFT in VASP 6.6.1, with the potentials In_d, Ga_d_GW, Zn, O and H, at 450 eV, in a periodic amorphous cell of about 72 metal atoms, made self-consistent at the one k-point (¼, ¼, ¼). Each run begins with a rough one in PBEsol, which in a charged cell gives a BRMIX warning, as it starts from neutral atoms. Every run is a single point at a structure that r²SCAN relaxed in our DFT code, in a cell that a learned potential had quenched. A defect's structure is a minimum from a search about one site. It needn't be the lowest there, nor its charge the stable one. The cell has one defect for about 100 O, and a uniform background cancels any charge. Its O are matched to the perfect film's by the least movement, which also names any vacant site, and a distance from the defect is from the nearest of that site and its H. r²SCAN and LAK are meta-GGAs, and HSE06 is a screened hybrid. A quadrupole coupling, as NMR sees it, is C_Q = eQV_zz/h, where V_zz is the largest principal value in size of the electric field gradient at the nucleus, with the atoms at rest and no spin. η is that tensor's asymmetry, from 0 to 1, and near 1 the sign of C_Q means little. Q is 2.85783 for ²H, −25.58 for ¹⁷O, 772 for ¹¹⁵In, 107 for ⁷¹Ga and 122 for ⁶⁷Zn, in mb (Pyykkö, Mol. Phys. 116, 1328, 2018), the last good to 8%. The cores are frozen, so their polarisation is left out. The atoms described are any H, any hydroxyl's O, the nearest metal to any H on metal and, where electrons are trapped, the nearby metal or pair of metals whose spheres gain most s electrons in r²SCAN. Beside an H, those must also match the metals that hold the electrons in our DFT code. If that leaves no O or no metal, the most changed one is added, which is that within 4 Å whose 1s level the defect moves most, up or down. In, Ga and Zn count as bonded to O within 2.65, 2.35 and 2.5 Å, and to H within 2.45, 2.2 and 2.25, and H to O within 1.3.", "film's_making": "The film is modelled by 8 cubic, periodic and stoichiometric cells of 168 atoms, with no surface and no hydrogen of their own. A learned potential cooled each from a melt, at 10 K/ps from 1,900 to 700 K, in a swollen box that it then released, which left it less dense, with wider voids. r²SCAN relaxed the cells to zero pressure, though a cube keeps a shear stress of about 1 GPa, and aged them: it put a vacancy (neutral, and +2) or a proton at each O, or a hydride beside each metal atom, relaxed, undid that and relaxed again, and kept any form that was over 0.04 eV lower with no O–O or metal–metal bond. A wider search can still find lower ones. A sputtered or ALD film isn't made so, and its structure may differ.", "known_errors": "Against PySCF's r²SCAN with all electrons in 11 small molecules, the gradients at In, Ga and Zn were on average 10 to 12% too small with the usual potentials, and 2 to 4% with semicore ones, which free the next s and p shells. With either they were about 4% too small at O, and 3% too large at H. In four cells of amorphous InGaZnO₄, semicore potentials raised In's by 10%, Ga's by 9% and Zn's by 4%. No value here is corrected for that. In five defects' cells with the usual potentials, a cutoff of 600 eV or four k-points moved an element's in r²SCAN by under 1% on average. No larger cell was tried, and no second code has repeated a film.", "lab_check": "Against seven measured couplings of Zn, Ga and O in crystalline oxides and hydroxides, r²SCAN's median miss was 20%, which misses our bar of 15%, LAK's 20% and HSE06's 18%. r²SCAN's were 20 to 26% too small at three Ga, 43% at the one Zn, and up to 17% too large at three O. With semicore potentials, which we tried afterwards, its median miss was 18%. We found none at In or H, or in a film.", "series": "Quadrupole couplings: added H atoms in amorphous InGaZnO₄ of low density (5.53 g/cm³)", "cell": {"name": "cell 2, site 81", "atoms_with_no_defect": "In24 Ga24 Zn24 O96", "side_Å": 12.94, "film's_density_g/cm³": 5.53}, "charge": "−1", "hydrogen_is": "a hydroxyl", "atoms_within_4_Å_of_the_defect_or_described_below,_by_their_numbers_in_this_cell,_xyz_in_Å": "H 168: 0.00 0.00 0.00; O 82: 0.40 -0.24 0.85; O 87: -1.19 1.11 -1.09; Zn 64: 2.45 -0.39 0.81; In 3: 0.18 -2.17 1.75; Ga 44: -0.87 2.72 -0.05; O 164: -1.57 1.95 1.51; Ga 35: -1.89 0.29 2.22; O 81: -2.65 -0.92 0.95; In 6: -2.95 0.03 -0.90; O 123: -1.90 -1.54 -2.15; O 148: 0.90 3.18 -0.42; In 7: -0.94 0.86 -3.08; O 84: 1.20 1.19 -2.90; O 130: -0.98 -1.06 3.12; O 92: -0.78 -3.43 0.38; Zn 60: 2.76 -2.11 -0.88; O 88: 1.98 -1.32 2.76; Ga 39: -1.79 -3.06 -1.14; O 151: 1.70 -2.05 -2.80; Ga 37: 2.21 -0.32 -3.24", "about_this_form": ["In r²SCAN this form's highest filled level lies over the conduction edge or within 0.3 eV of it, so in a larger cell the band may take its electrons.", "Its H is bonded as at charge +1, and metals nearby trap the two further electrons. Except in Ga-rich films with no In, such forms nearly always lie over their site's form at +1 in HSE06, even with the Fermi level at the conduction edge."], "nuclei": [{"nucleus": "²H of atom 168", "is": "a hydroxyl's H", "neighbours_(and_how_many_O_each_metal_has)": "nearest O at 0.973 and 1.96 Å; its O has Zn at 2.05 Å (3 O), In at 2.14 Å (5 O)", "C_Q_MHz": {"r²SCAN": 0.27, "LAK": 0.269, "HSE06": 0.271}, "η": {"r²SCAN": 0.03, "LAK": 0.03, "HSE06": 0.04}}, {"nucleus": "¹⁷O of atom 82", "is": "a hydroxyl's O", "neighbours_(and_how_many_O_each_metal_has)": "Zn at 2.05 Å (3 O), In at 2.14 Å (5 O); H at 0.973 Å", "from_the_defect_Å": 0.97, "in_the_perfect_film": "Zn at 1.82 Å (3 O), Zn at 1.90 Å (4 O), In at 2.14 Å (5 O)", "moved_from_there_Å": 1.63, "in_the_perfect_film_in_r²SCAN": {"C_Q_MHz": 4.49, "η": 0.39}, "C_Q_MHz": {"r²SCAN": -5.84, "LAK": -6.02, "HSE06": -6.03}, "η": {"r²SCAN": 0.64, "LAK": 0.62, "HSE06": 0.67}}, {"nucleus": "⁶⁷Zn of atom 60", "is": "a metal with a share of the trapped electrons", "neighbours": "O at 1.97, 2.17 and 2.19 Å; nearest metal Zn at 2.43 Å", "from_the_defect_Å": 3.58, "in_the_perfect_film": "O at 1.90, 1.94, 2.02 and 2.06 Å; nearest metal In at 2.92 Å", "moved_from_there_Å": 0.41, "s_electrons_gained_in_r²SCAN": 0.11, "in_the_perfect_film_in_r²SCAN": {"C_Q_MHz": -25.5, "η": 0.89}, "C_Q_MHz": {"r²SCAN": -27.2, "LAK": -28.0, "HSE06": -28.9}, "η": {"r²SCAN": 0.22, "LAK": 0.22, "HSE06": 0.22}}], "other_atoms_within_4_Å": {"columns": "the atom (and its neighbours), its distance from the defect in Å, C_Q in MHz in the perfect film in r²SCAN, the same here in r²SCAN, LAK and HSE06, and η here in r²SCAN", "rows": ["O 87 (In2Ga) 1.96 5.40 4.37 4.00 4.61 0.49", "Zn 64 (3 O) 2.61 -50.0 24.3 24.9 25.4 0.59", "In 3 (5 O) 2.80 -98 220 217 229 0.89", "Ga 44 (5 O) 2.85 -14.5 -16.0 -16.1 -16.6 0.74", "O 164 (Ga2Zn) 2.92 -5.31 -5.21 -4.98 -5.42 0.38", "Ga 35 (4 O) 2.93 -16.6 -24.6 -24.9 -25.7 0.08", "O 81 (In2Ga) 2.97 4.72 4.77 4.46 4.98 0.47", "In 6 (6 O) 3.09 -167 -148 -147 -156 0.60", "O 123 (InGaZn) 3.26 4.76 4.72 4.35 4.95 0.38", "O 148 (Ga2Zn) 3.33 4.60 4.82 4.47 5.00 0.38", "In 7 (5 O) 3.34 -373 -344 -343 -362 0.73", "O 84 (InGaZn) 3.36 5.79 5.75 5.37 5.98 0.30", "O 130 (InGaZn2) 3.44 3.80 -3.56 -3.47 -3.68 0.88", "O 92 (InGaZn2) 3.54 3.30 3.39 3.20 3.51 0.12", "O 88 (InGaZn2) 3.64 -3.86 -3.31 -3.18 -3.48 0.66", "Ga 39 (4 O) 3.72 -18.6 -17.3 -17.3 -18.2 0.93", "O 151 (Ga2Zn) 3.86 5.48 -5.54 -5.23 -5.77 0.94", "Ga 37 (4 O) 3.94 -10.0 -10.6 -10.6 -11.1 0.65"]}, "run_times": ["r²SCAN ground state, with core levels and field gradients, in VASP, 2 runs (168 to 169 atoms): 794 to 1,280 s each on 16 vCPUs (Intel Xeon).", "LAK ground state, with core levels and field gradients, in VASP (169 atoms): 763 s on 16 vCPUs (Intel Xeon).", "HSE06 ground state, with core levels and field gradients, in VASP (169 atoms): 2,769 s on 16 vCPUs (Intel Xeon)."]}